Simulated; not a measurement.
{"material": "amorphous Sn₅₇Zn₂₀Ga₁₄Al₉ oxide", "nominal_atomic_percent": {"Al": 3.35, "Ga": 5.21, "O": 62.76, "Sn": 21.23, "Zn": 7.45}, "how_its_cells_were_made": "The learned potential PET-MAD-S 1.6 cooled 6 melts of about 99 atoms (starting temperature 3200 to 3600 K) at 71 to 80 K/ps, with its pressure corrected to DFT's, to 45% of their starting temperature, and then to 300 K in a few ps. VASP, in r²SCAN+rVV10 without spin, then relaxed each glass's atoms and volume at 0 K. Springs kept the hot anions from pairing. So fast a quench leaves more disorder than a real glass has, and the composition may really crystallise or unmix.", "cell": "Number 3 of 6. One cell's values scatter about the glass's.", "atoms_in_the_cell": {"Al": 4, "Ga": 6, "O": 64, "Sn": 21, "Zn": 7}, "structure": {"method": "A learned potential's quench, last relaxed in r²SCAN+rVV10 by our DFT code.", "cubic_cell_side_angstrom": 10.769, "positions_angstrom": {"Al": [[1.02, 10.49, 4.73], [2.79, 4.51, 3.42], [4.74, 4.98, 9.73], [1.8, 8.84, 7.07]], "Ga": [[8.88, 2.98, 6.91], [6.61, 7.32, 8.66], [4.41, 3.29, 7.28], [9.9, 5.77, 6.27], [0.97, 7.31, 3.95], [8.65, 8.43, 5.99]], "O": [[8.81, 4.74, 7.36], [8.56, 9.82, 8.78], [8.17, 1.9, 5.59], [0.03, 1.06, 4.19], [2.46, 1.65, 10.62], [5.02, 6.33, 8.57], [8.34, 2.1, 8.41], [6.88, 8.26, 7.1], [10.44, 7.0, 2.48], [1.46, 9.94, 1.31], [3.11, 1.98, 6.97], [8.31, 4.95, 1.89], [3.7, 9.05, 7.07], [10.74, 0.74, 9.36], [6.86, 9.99, 0.95], [3.77, 4.34, 5.06], [5.99, 0.64, 9.41], [8.92, 9.92, 2.68], [8.87, 2.22, 3.05], [4.71, 6.76, 5.64], [5.0, 9.08, 3.72], [9.82, 9.13, 0.17], [9.3, 10.18, 5.92], [7.3, 5.77, 4.75], [3.06, 4.51, 10.04], [8.45, 1.73, 0.24], [7.52, 7.4, 2.25], [1.28, 10.45, 6.46], [2.09, 5.15, 1.74], [9.81, 4.58, 4.48], [0.77, 5.14, 6.93], [4.45, 1.53, 4.41], [1.76, 5.69, 4.34], [5.26, 5.76, 0.43], [4.43, 8.51, 1.18], [5.92, 3.37, 6.24], [6.24, 3.24, 3.41], [5.72, 10.75, 6.35], [7.99, 6.93, 9.74], [4.34, 5.56, 2.99], [1.63, 3.17, 4.48], [5.61, 8.75, 9.37], [3.16, 3.06, 2.3], [9.57, 7.48, 7.32], [4.27, 0.3, 1.65], [0.39, 9.14, 3.84], [5.3, 3.5, 8.92], [7.29, 8.69, 4.73], [6.91, 0.45, 3.65], [2.68, 10.48, 4.21], [3.01, 4.52, 7.44], [2.41, 7.74, 2.69], [5.98, 2.47, 0.91], [2.67, 7.05, 10.37], [10.63, 2.29, 6.87], [1.69, 7.81, 5.65], [0.24, 2.95, 1.59], [10.57, 6.39, 9.62], [2.36, 7.03, 7.87], [9.67, 7.11, 4.96], [3.35, 9.92, 9.75], [0.94, 9.09, 8.7], [0.57, 3.83, 9.75], [7.68, 4.15, 10.36]], "Sn": [[7.75, 3.09, 1.68], [6.9, 9.23, 2.81], [4.78, 2.03, 2.5], [2.82, 6.11, 6.01], [10.66, 3.04, 3.51], [5.56, 5.0, 4.52], [1.56, 10.72, 10.19], [1.92, 3.4, 0.62], [5.12, 10.17, 0.01], [3.29, 9.52, 2.6], [3.56, 6.57, 1.4], [9.81, 8.21, 9.15], [8.88, 0.48, 4.21], [1.54, 5.55, 9.09], [8.75, 6.15, 3.41], [3.75, 8.04, 8.99], [1.56, 3.22, 6.49], [6.85, 2.43, 9.7], [5.42, 8.68, 5.69], [10.54, 8.94, 1.96], [6.24, 1.68, 5.18]], "Zn": [[6.83, 10.27, 7.99], [7.14, 6.19, 0.73], [9.98, 2.43, 9.87], [10.34, 0.28, 7.48], [3.54, 0.4, 5.88], [8.47, 10.56, 10.66], [9.01, 5.17, 9.33]]}}, "density": {"method": "The volume that VASP's r²SCAN+rVV10 gave after the learned potential's quench.", "known_error": "It was 4% from the measured density (root mean square) in 45 oxide glasses and dense films.", "g_per_cm3": 5.98}, "thermal_conductivity": {"method": "Calculated by the harmonic theory of Allen and Feldman, in r²SCAN+rVV10 without spin, by our plane-wave PAW DFT code. That relaxed the cell's atoms again at its volume, to 0.003 eV/Å, and found its force constants by perturbation theory, at 500 eV and Γ. They were interpolated to 4×4×4 wavevectors, with the long-ranged forces of the Born charges. A mode's diffusivity sums its couplings to the others by the heat flux, and we gave that sum's delta function a Gaussian's standard deviation of 1.1 meV, which is four spacings of the lower half of the modes. The modes have Bose–Einstein statistics, and the structure is frozen at every temperature. Anharmonicity, the long free paths of sound waves, any electrons' heat and a film's interfaces are left out.", "known_error": "It usually reads low, and it failed its check on films. For about 55 bulk oxide glasses at room temperature, it gave a median 0.8 of the measured value, and 0.65 to 1.1 for eight in ten. About a quarter of those were measured as diffusivities, which we multiplied by our own heat capacities. For 19 oxide and nitride films the median was 0.8 too, but that range was 0.5 to 1.6, and it predicted the changes between one laboratory's films no better than assuming none. In–Zn and In–Ga–Zn oxides read 0.45 to 0.75, and no oxide of Hf or Zr could be checked. Other temperatures are nearly unchecked, and the cold values can be much lower still, as Si₃N₄'s was at 100 K.", "at_300_k_w_per_m_k": 0.831, "along_x_y_and_z_at_300_k_w_per_m_k": [0.81, 0.829, 0.855], "by_temperature_w_per_m_k": {"100 K": 0.454, "150 K": 0.607, "200 K": 0.71, "250 K": 0.781, "300 K": 0.831, "400 K": 0.893, "500 K": 0.927, "600 K": 0.948}}, "dielectric_response": {"method": "Perturbation theory in r²SCAN+rVV10 by our DFT code, on a shifted 2×2×2 mesh, with the ions' part from the harmonic modes at Γ. One soft mode can dominate that part in a cell.", "known_error": "These weren't themselves checked against measurements. In 356 oxide cells both constants were a median 2% above those of a method in VASP, whose static constant erred by about 25% against measured oxides. That one was 1.6 to 1.8 times too high for five of nine films with much La or Zr, and only 0.4 to 0.6 of the four highest measured constants, those of Nb₂O₅, SrTa₂O₆, LaLuO₃ and a bismuth borate.", "electronic_dielectric_constant": 4.02, "static_dielectric_constant": 15.1, "mean_born_charges_e": {"Al": 2.88, "Ga": 3.05, "O": -2.05, "Sn": 4.04, "Zn": 2.32}}, "run_times": ["r²SCAN+rVV10 relaxation, perturbation theory with a field and Allen–Feldman sums in our DFT code (102 atoms): 554 s on 16 vCPUs (AMD EPYC)."]}